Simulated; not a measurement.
{"formula": "ZrCu9In2", "space_group": "R-3m", "property": "orbital make-up of the electronic states", "method": {"name": "r²SCAN, with Löwdin's projections of the states", "program": "our DFT code", "known_error": "In our tests on 61 crystals, our DFT code and VASP agreed within 0.05 eV on a centre and 1 point on a share nine times in ten, but another choice of orbitals often changes a share by 10 to 60% of itself, and typically moves a centre by 0.1 eV, or by 0.3 for an early metal's d and 0.7 for a metal's p."}, "notes": ["Our DFT code projects the states on free atoms' orbitals, made orthogonal by Löwdin's method, and our own script averages over energy, so counts and shares are approximate.", "A shell's centre is the mean energy of the middle 80% of its filled states, over all its element's atoms, and its marks are the means around their 10% and 90% points. Its count includes its share of the bonds, so a formally empty shell has one too.", "Energies are from the Fermi level, and states are counted down to −12 eV, or −17 for Zr 4d, In 5s and In 5p. A shell may have gaps between its marks, so its centre is a mean and needn't be a level. Weight in a distant band can pull a mark far out, and the centre too.", "Densities of states are of both spins, and are converged to about 5%, except beside narrow peaks and in dips. Those at the Fermi level are averaged over about 0.1 eV, so beside a steep edge they take in its tail.", "The rest of the states lies in shells that aren't named, such as most elements' outer s, or in no orbital, as between the atoms. Most metals' empty p shells aren't projected on, so their neighbours' counts and shares take in part of that weight.", "These states are calculated without spin–orbit coupling, which would split In 5p."], "structure": {"cell": {"a": 4.92, "c": 24.048}, "sites": [["Zr", "3a", 0, 0, 0], ["Cu", "3b", 0, 0, 0.5], ["Cu", "6c", 0, 0, 0.3338], ["Cu", "18h", 0.1651, 0.8349, 0.2502], ["In", "6c", 0, 0, 0.1386]], "relaxed_in": "r²SCAN", "starting_structure": "a calculated one from the Alexandria database"}, "values": {"filled_shells": {"Zr 4d": {"electrons_per_atom": 3.2, "centre_eV": -2.32, "lower_mark_eV": -5.4, "upper_mark_eV": -0.2}, "Cu 3d": {"electrons_per_atom": 9.7, "centre_eV": -3.16, "lower_mark_eV": -4.5, "upper_mark_eV": -1.9}, "In 5s": {"electrons_per_atom": 1.2, "centre_eV": -6.01, "lower_mark_eV": -9.3, "upper_mark_eV": -1.3}, "In 5p": {"electrons_per_atom": 2.6, "centre_eV": -3.76, "lower_mark_eV": -7.6, "upper_mark_eV": -0.5}}, "states_at_the_fermi_level_per_eV_per_atom": 0.48, "mean_states_per_eV_per_atom_in_ranges_from_the_fermi_level": {"−1.5 to 0 eV": 0.45, "−0.3 to 0 eV": 0.49, "0 to 0.3 eV": 0.38, "0 to 1.5 eV": 0.38}, "shares_at_the_fermi_level_percent": {"Zr 4d": 29, "Cu 3d": 22, "In 5p": 17, "In 5s": 2, "the rest": 30}, "states_at_the_fermi_level_per_eV_per_atom_of_its_element": {"Zr 4d": 1.67, "Cu 3d": 0.14, "In 5s": 0.053, "In 5p": 0.49}}, "ground_state": {"method": "r²SCAN", "program": "our DFT code", "energy_above_hull_meV_per_atom": 27, "magnetic_order": "none"}, "notes_on_the_results": {"notes": ["Within 1.5 eV of the Fermi level the density of states, per eV and atom and averaged over about 0.1 eV, is highest (0.69) at +1.45 eV. Within 1.5 eV of the Fermi level it is lowest (0.25) at +0.60 eV."]}, "run_times": {"this_property": ["Our DFT code, r²SCAN single point with density of states (12 atoms, 9×9×9 k-mesh, 16×16×16 k-mesh for the density of states): 41 s on 16 vCPUs (AMD EPYC)."]}}